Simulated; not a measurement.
{"formula": "CrP2S6", "space_group": "R3", "property": "relaxed structure and formation energy", "method": {"name": "r²SCAN+rVV10", "program": "dft", "known_error": "On layered crystals in our tests, it missed measured formation enthalpies by 0.08 eV per atom and volumes by 1.9% on average. Its competing phases and elements may have used any of our builds. Put on one zero, their energies agreed within 0.13 meV per atom in nine of ten, but about one magnetic run in fifty ended in another state."}, "notes": ["A learned potential took the relaxation's first steps, and DFT finished it. No distortion of lower symmetry was looked for, except any that an order of spins or orbitals brings, so the crystal may be unstable against one.", "The hull is built from a list of measured and predicted phases of these elements, in the same method. Most of those were relaxed by a learned potential and then loosely by DFT, which in a few left the potential's cell as it was.", "In our tests the cohesive energies of 22 transition metals missed by 0.4 eV per atom on average, and a compound carries its elements' errors in proportion.", "The states at the Fermi level are averaged over about 0.1 eV.", "A label such as P1 counts that element's sites, in the structure's order.", "Our list of phases has no other structure of this formula, so none was compared.", "Without a U, r²SCAN+rVV10 can turn an insulating sulfide or selenide with moments into a metal, as r²SCAN did GaV₄S₈ in our tests, though most such metals had no gap in HSE06 either.", "r²SCAN+rVV10 can give a metal moments that are too large, or that the real one lacks, and can choose the wrong order."], "structure": {"cell": {"a": 5.848, "c": 18.893}, "sites": [["Cr", "3a", 0, 0, 0], ["P", "3a", 0, 0, 0.2754], ["P", "3a", 0, 0, 0.3909], ["S", "9b", 0.0146, 0.3576, 0.7499], ["S", "9b", 0.0154, 0.6569, 0.5834]], "relaxed_in": "r²SCAN+rVV10", "before_relaxation": {"source": "a calculated one from the Alexandria database", "space_group": "R3", "cell": {"a": 5.931, "c": 21.403}, "sites": [["Cr", "3a", 0, 0, 0], ["P", "3a", 0, 0, 0.2827], ["P", "3a", 0, 0, 0.3838], ["S", "9b", 0.0201, 0.3775, 0.7415], ["S", "9b", 0.0203, 0.6425, 0.5918]]}}, "values": {"formation_energy_eV_per_atom": -0.41, "energy_above_hull_meV_per_atom": 79, "cohesive_energy_eV_per_atom": 3.67, "band_gap_eV": 0.0, "states_at_fermi_level_per_eV_per_atom": 0.65, "unenhanced_sommerfeld_coefficient_mJ_per_K2_per_mol_of_atoms": 1.54, "density_g_per_cm3": 2.73, "volume_Å3_per_atom": 20.72, "magnetic_order": "ferromagnetic", "kind_of_order_is_decided_in_this_method": true, "net_moment_μB_per_formula_unit": 2.0, "dimensions_of_bonding": 2, "is_polar": true, "nearest_neighbours_Å": {"P–S": 2.03, "Cr–S": 2.41}, "neighbours": {"Cr": "6 S (3 at 2.41 and 3 at 2.42 Å) [CrS₆ octahedron, angles 82 to 99°]", "P1": "3 S at 2.03 Å and 1 P at 2.18 Å", "P2": "3 S at 2.03 Å and 1 P at 2.18 Å", "S1": "1 P at 2.03 Å and 1 Cr at 2.42 Å (P–S–Cr 106°)", "S2": "1 P at 2.03 Å and 1 Cr at 2.41 Å (P–S–Cr 106°)"}, "lowest_mixture_of_other_formulas": [{"formula": "CrPS4", "space_group": "C2/m", "share_of_atoms": 0.667, "formation_energy_eV_per_atom": -0.625}, {"formula": "P4S9", "space_group": "P2_1/c", "share_of_atoms": 0.181, "formation_energy_eV_per_atom": -0.213, "structure_is_from": "the Materials Project"}, {"formula": "P4S7", "space_group": "P2_1/c", "share_of_atoms": 0.153, "formation_energy_eV_per_atom": -0.223, "structure_is_from": "the Materials Project"}], "energy_above_that_mixture_meV_per_atom": 79}, "notes_on_the_results": {"notes": ["Through its 6 S, Cr shares corners with 6 P. Through its 3 S, each P shares corners with 3 Cr.", "The strongest bonds, judged by their lengths, form layers, and the shortest contact between those is S–S at 3.65 Å.", "The formation energy is relative to antiferromagnetic bcc Cr, black P (measured enthalpies usually start from red P or else from white P, which lies higher) and orthorhombic S₈."]}, "run_times": {"relaxation_and_ground_state": ["The learned potential PET-OMat, first guess at the structure, which DFT may not use (9 atoms): 12 s on 4 vCPUs (AMD EPYC).", "r²SCAN+rVV10 single point, 3 runs (9 atoms): from 8 s (50 k-points, spin-polarised) to 11 s (100 k-points, spin-polarised, light settings) on 4 vCPUs (AMD EPYC), summing to 30 s.", "r²SCAN+rVV10 single point, 16 runs (spin-polarised, light settings): from 8 s (9 atoms, 245 k-points) to 29 s (18 atoms, 128 k-points) on 16 vCPUs (AMD EPYC), summing to 3.8 min.", "r²SCAN+rVV10 relaxation, 10 runs (spin-polarised): from 18 s (9 atoms, 200 k-points, 5 steps) to 55 s (36 atoms, 196 k-points, 2 steps) on 16 vCPUs (AMD EPYC), summing to 5.5 min.", "r²SCAN+rVV10 single point with band energies, 3 runs (9 atoms, 567 k-points, spin-polarised): from 47 s (bands at 143 k-points) to 61 s (bands at 601 k-points) on 16 vCPUs (AMD EPYC), summing to 2.6 min.", "Together these used 3.2 vCPU-hours."]}}